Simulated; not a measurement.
{"molecule": "ScF", "what": "How scandium monofluoride ionises, takes up an electron and breaks into ions, in the gas", "formula": "FSc", "about": "Each species is calculated as one molecule in vacuum, in its lowest form found. Molecules are chosen to fill series, and some have never been made.", "series": ["The ions of MF, in the gas", "The ions of ScX, in the gas", "The ions of ScFₙ, in the gas", "Ions by the loss of F from MF, in the gas", "Ions by the loss of X from ScX, in the gas", "Ions by the loss of F from ScFₙ, in the gas"], "method": {"program": "PySCF 2.15.1, with density fitting. Our own code converges most of its orbitals, by direct minimisation, moves the atoms, and does some of its sums in a faster order.", "structures": "Relaxed in ωB97X-D3(BJ) and def2-TZVP (def2-SVP on C and H past 12 atoms), with core potentials beyond Kr, and with diffuse s and p functions for an anion. Differences of its forces gave the harmonic vibrations. Hirshfeld's charges and spins rest on spherical, spin-restricted Hartree–Fock atoms in their ground configurations, with fractional fillings.", "search": "A neutral's shapes, conformers and spins were searched with the learned potential OrbMol-v2, and then with DFT. Each ion was relaxed in its likely spins, first in def2-SVP, from the neutral's structure, from forms that the potential proposed and, with up to 8 atoms, from stretched and bent ones. It's the lowest form that any start reached, even if its bonds changed. Other isomers weren't searched for, and may lie lower.", "energies": "Differences of single points on those structures, with all electrons and scalar relativity (X2C), in x2c-TZVPPall with diffuse s, p and d functions (on H, x2c-TZVPall with a diffuse s). Each electronic state is the lowest found in ωB97X-D3(BJ), and the other methods start from it. Open shells are unrestricted, and so is a singlet where that was found to lower it. The main method is ωB97M-V, whose VV10 term is added after convergence, and B2GP-PLYP is a double hybrid. Each species has the spin that is lowest in ωB97M-V, unless all three other functionals put another lower. PBE0, and r²SCAN more so, tend to spread a hole or an extra electron too widely, which makes such ions too stable. An anion counts only if it holds its electron, in ωB97M-V and at its own structure, since the energy of one that doesn't depends on the basis.", "CCSD(T)": "On BHandHLYP's determinant of the same state, in x2c-QZVPPall with diffuse s to f functions (on H, x2c-TZVPPall with diffuse s and p). The empty orbitals are cut to the natural ones with fillings over about 10⁻⁴, and MP2 adds the rest. The valence is correlated, with the outer core of groups 1 to 12 and the filled d shell of groups 13 and 14. It isn't extrapolated to a complete basis.", "shared_terms": "Every method's value includes the same spin–orbit shift, from two-component X2C with Boettger's screening, in a split-valence basis, with 30% exact and 70% non-collinear Slater exchange, whose spin part is scaled where a transition metal's spin would otherwise change. In tests that scaling itself lowered a state by up to 0.14 eV (2% of an ionisation energy), and which states had it isn't recorded. The shift can also miss much of a degenerate level's lowering, which matters most in small radicals of heavy metals. Adiabatic values and thresholds are for 0 K, with the same unscaled zero-point energies. Vertical ones have none. An affinity is positive where the anion lies below the neutral.", "neutrals_whose_search_was_refined_in_PBE0-D3(BJ)_in_dft": ["ScF"]}, "checks_against_measurements": ["On 24 measured vertical ionisation energies of transition metals' compounds (d⁰ and d¹⁰ halides and oxides, metallocenes and two carbonyls), ωB97M-V is off by a mean of 0.22 eV (2.3%), which passes the limit of 5% that was set beforehand, as do its trends. It had no case like this one, so this counts as unchecked.", "On 23 measured adiabatic ionisation energies of transition metals' compounds (small oxides, carbonyls, Cp compounds and three monofluorides), ωB97M-V is off by a mean of 0.22 eV (2.9%), which passes the limit of 5% that was set beforehand, as do its trends. Its mean signed error is -1.8%, and its largest is 0.68 eV. Its differences between related molecules are 16% off, and 37 of the 38 that are clearly not zero have the right sign. The other methods' mean errors are PBE0-D3(BJ) 2.4% on 23, r²SCAN-D4 2.7% on 23, B2GP-PLYP-D3(BJ) 7.1% on 23, CCSD(T) 1.7% on 14.", "On 36 measured adiabatic electron affinities of transition metals' compounds (mostly oxides and carbonyls, with only two halides), ωB97M-V is off by a mean of 0.20 eV (9.8%), which passes the limit of 12% that was set beforehand, as do its trends. It had no case like this one, so this counts as unchecked.", "On 14 measured vertical detachment energies (two thirds of them of metal halides' closed-shell anions), ωB97M-V is off by a mean of 0.13 eV (2.7%), but that is too few to judge. It gave no value for 1 more. Its mean signed error is -2.0%, and its largest is 0.22 eV. Its differences between related molecules are 17% off, and 5 of the 5 that are clearly not zero have the right sign. The other methods' mean errors are PBE0-D3(BJ) 11.1% on 14, r²SCAN-D4 15.0% on 14, B2GP-PLYP-D3(BJ) 5.4% on 14, CCSD(T) 1.2% on 14.", "On 16 measured thresholds of dissociative ionisation (of halomethanes, three hydrides and three carbonyls), ωB97M-V is off by a mean of 0.25 eV (2.1%), which passes the limit of 3% that was set beforehand, as do its trends. It had no case like this one, so this counts as unchecked.", "Vertical affinities and the other thresholds have no check of their own."], "check_of_the_search": "120 of these molecules, of up to 25 atoms, were drawn at random and calculated again from other starts, with twice the search. Of 63 main-group ones, 59 kept their ionisation energies and adiabatic affinity within 0.05 eV (about 0.5% of an ionisation energy), and in 1 a value changed by over 0.2 eV or only one search found the ion. Of 57 with a transition metal, 54 kept their ionisation energies and adiabatic affinity within 0.05 eV (about 0.5% of an ionisation energy), and in none a value changed by over 0.2 eV or only one search found the ion.", "check_in_a_second_code": "Psi4 1.11 repeated ωB97M-V's single points for 56 small molecules drawn at random, from its own first guess and with no search for the electronic state. Of 99 adiabatic ionisation energies and affinities, 88 agree within 0.02 eV (about 0.2% of an ionisation energy, or 1% of an affinity), and 9 differ by over 0.1 eV. In 8 of those Psi4's total energies are the higher, as they would be if it stopped in a higher state. The median difference is 0.3 meV. ", "doubts": ["Some of these results are doubtful; see the notes after them."], "ionisation": {"vertical_ionisation_energy": {"eV": {"ωB97M-V": 6.46, "PBE0-D3(BJ)": 6.43, "r²SCAN-D4": 6.46, "B2GP-PLYP-D3(BJ)": 6.56, "CCSD(T)": 6.77}, "agreement": "They agree on its sign, and span 0.34 eV (5% of ωB97M-V's).", "of_which_eV": {"spin–orbit": 0.0}}, "adiabatic_ionisation_energy": {"eV": {"ωB97M-V": 6.46, "PBE0-D3(BJ)": 6.42, "r²SCAN-D4": 6.48, "B2GP-PLYP-D3(BJ)": 6.56, "CCSD(T)": 6.77}, "agreement": "They agree on its sign, and span 0.35 eV (5% of ωB97M-V's).", "of_which_eV": {"zero-point": 0.0, "spin–orbit": 0.0}}, "the_ion's_relaxation_from_the_neutral's_structure_in_ωB97M-V_eV": -0.01, "the_orbital_that_is_emptied_in_ωB97M-V": {"percent_on": {"Sc 4s": 74, "Sc 3d": 17, "beyond the free atoms' filled and partly filled shells": 10}, "rms_radius_Å": 1.9, "note": "One of the two states is a broken-symmetry singlet, which can make this orbital too local.", "without_that_electron_it_is_a": "doublet"}}, "attachment": {"vertical_electron_affinity": {"eV": {"ωB97M-V": 0.72, "PBE0-D3(BJ)": 0.84, "r²SCAN-D4": 0.75, "B2GP-PLYP-D3(BJ)": 0.68, "CCSD(T)": 0.67}, "agreement": "They agree on its sign, and span 0.17 eV (24% of ωB97M-V's).", "of_which_eV": {"spin–orbit": 0.0}}, "adiabatic_electron_affinity": {"eV": {"ωB97M-V": 0.81, "PBE0-D3(BJ)": 0.89, "r²SCAN-D4": 0.79, "B2GP-PLYP-D3(BJ)": 0.77, "CCSD(T)": 0.76}, "agreement": "They agree on its sign, and span 0.13 eV (16% of ωB97M-V's).", "of_which_eV": {"zero-point": 0.01, "spin–orbit": 0.0}}, "anion's_vertical_detachment_energy": {"eV": {"ωB97M-V": 0.92, "PBE0-D3(BJ)": 1.01, "r²SCAN-D4": 0.89, "B2GP-PLYP-D3(BJ)": 0.9, "CCSD(T)": 0.92}, "agreement": "They agree on its sign, and span 0.12 eV (13% of ωB97M-V's).", "of_which_eV": {"spin–orbit": 0.0}}, "the_ion's_relaxation_from_the_neutral's_structure_in_ωB97M-V_eV": -0.08, "the_extra_electron's_orbital_in_the_relaxed_anion_in_ωB97M-V": {"percent_on": {"Sc 3d": 74, "beyond the free atoms' filled and partly filled shells": 23}, "rms_radius_Å": 1.3, "note": "One of the two states is a broken-symmetry singlet, which can make this orbital too local.", "without_that_electron_it_is_a": "singlet"}}, "breaking": {"a_threshold_is": "The least energy that an electron has to bring, for two parts at rest in their lowest forms. An ion can appear later than that, since no barrier or rate of breaking is calculated, and attachment happens only at the molecule's resonances, which aren't calculated either. A negative threshold means that the step gives out energy. To break a bond into neutrals or an ion pair, an electron usually has to excite the molecule first, which can take several eV more than the energy given. Only the breaks that are listed were calculated, and another, such as one within a ligand or the loss of H2 or HX, may need less.", "breaks": [{"parts": [{"species": "Sc", "name": "scandium atom", "spins": {"Sc": "doublet", "Sc⁺": "triplet"}, "in_ωB97M-V_eV": {"adiabatic ionisation energy": 6.47}, "notes": ["The lowest form found of Sc⁻ doesn't hold its electron in ωB97M-V."]}, {"species": "F", "name": "fluorine atom", "spins": {"F": "doublet", "F⁺": "triplet", "F⁻": "singlet"}, "in_ωB97M-V_eV": {"adiabatic ionisation energy": 17.43, "adiabatic electron affinity": 3.34}}], "thresholds": [{"bond dissociation energy at 0 K": "ScF → Sc + F", "eV": {"ωB97M-V": 6.1, "PBE0-D3(BJ)": 6.15, "r²SCAN-D4": 6.53, "B2GP-PLYP-D3(BJ)": 6.12, "CCSD(T)": 6.27}, "agreement": "They agree on its sign, and span 0.43 eV (7% of ωB97M-V's).", "of_which_eV": {"zero-point": -0.04, "spin–orbit": 0.0}}, {"dissociative ionisation": "e⁻ + ScF → Sc⁺ + F + 2 e⁻", "eV": {"ωB97M-V": 12.58, "PBE0-D3(BJ)": 12.49, "r²SCAN-D4": 12.66, "B2GP-PLYP-D3(BJ)": 12.59, "CCSD(T)": 12.83}, "agreement": "They agree on its sign, and span 0.34 eV (3% of ωB97M-V's).", "of_which_eV": {"zero-point": -0.04, "spin–orbit": 0.0}, "dissociation_energy_of_ScF⁺_into_these_in_ωB97M-V_eV": 6.12}, {"dissociative ionisation": "e⁻ + ScF → Sc + F⁺ + 2 e⁻", "eV": {"ωB97M-V": 23.53, "PBE0-D3(BJ)": 23.58, "r²SCAN-D4": 24.06, "B2GP-PLYP-D3(BJ)": 23.49, "CCSD(T)": 23.6}, "agreement": "They agree on its sign, and span 0.57 eV (2% of ωB97M-V's).", "of_which_eV": {"zero-point": -0.04, "spin–orbit": 0.0}, "dissociation_energy_of_ScF⁺_into_these_in_ωB97M-V_eV": 17.08}, {"dissociative attachment": "e⁻ + ScF → Sc + F⁻", "eV": {"ωB97M-V": 2.77, "PBE0-D3(BJ)": 2.93, "r²SCAN-D4": 3.25, "B2GP-PLYP-D3(BJ)": 2.77, "CCSD(T)": 2.93}, "agreement": "They agree on its sign, and span 0.48 eV (17% of ωB97M-V's).", "of_which_eV": {"zero-point": -0.04, "spin–orbit": 0.0}, "dissociation_energy_of_ScF⁻_into_these_in_ωB97M-V_eV": 3.58}, {"ion pair": "e⁻ + ScF → Sc⁺ + F⁻ + e⁻", "eV": {"ωB97M-V": 9.24, "PBE0-D3(BJ)": 9.27, "r²SCAN-D4": 9.37, "B2GP-PLYP-D3(BJ)": 9.24, "CCSD(T)": 9.49}, "agreement": "They agree on its sign, and span 0.25 eV (3% of ωB97M-V's).", "of_which_eV": {"zero-point": -0.04, "spin–orbit": 0.0}}]}], "notes": ["In ωB97M-V the lowest dissociative ionisation here is e⁻ + ScF → Sc⁺ + F + 2 e⁻, at 12.58 eV. It's the lowest in the other methods too."]}, "structures": [{"species": "ScF", "spin": "singlet", "⟨S²⟩_in_ωB97M-V": 0.35, "spins_relaxed": ["singlet", "triplet"], "electronic_energies_of_other_low_spins_over_this_one_eV": {"triplet": {"ωB97M-V": 0.17, "PBE0-D3(BJ)": -0.01, "r²SCAN-D4": 0.0, "B2GP-PLYP-D3(BJ)": 0.18}}, "in_ωB97X-D3(BJ)": {"parts": [{"part": "Sc", "count": 1, "Hirshfeld_charge_e": 0.32, "Hirshfeld_spin": 0.0}, {"part": "F", "count": 1, "distances_Å": {"Sc–F": 1.814}, "Hirshfeld_charge_e": -0.32, "Hirshfeld_spin": 0.0}], "zero_point_energy_eV": 0.043, "harmonic_wavenumbers_cm⁻¹": "690", "atoms_Å": "Sc 0.000 0.000 0.000; F 0.003 0.653 1.692"}}, {"species": "ScF⁺", "spin": "doublet", "⟨S²⟩_in_ωB97M-V": 0.75, "starts_relaxed": {"by DFT": 4}, "in_ωB97X-D3(BJ)": {"parts": [{"part": "Sc", "count": 1, "Hirshfeld_charge_e": 1.27, "Hirshfeld_spin": 1.0}, {"part": "F", "count": 1, "distances_Å": {"Sc–F": 1.79}, "Hirshfeld_charge_e": -0.27, "Hirshfeld_spin": 0.0}], "zero_point_energy_eV": 0.047, "harmonic_wavenumbers_cm⁻¹": "758", "atoms_Å": "Sc 0.000 0.000 0.000; F -0.038 0.688 1.652"}}, {"species": "ScF⁻", "spin": "doublet", "⟨S²⟩_in_ωB97M-V": 0.75, "spins_relaxed": ["doublet", "quartet"], "starts_relaxed": {"by DFT": 5}, "in_ωB97X-D3(BJ)": {"parts": [{"part": "Sc", "count": 1, "Hirshfeld_charge_e": -0.59, "Hirshfeld_spin": 1.0}, {"part": "F", "count": 1, "distances_Å": {"Sc–F": 1.913}, "Hirshfeld_charge_e": -0.41, "Hirshfeld_spin": 0.0}], "zero_point_energy_eV": 0.035, "harmonic_wavenumbers_cm⁻¹": "564", "atoms_Å": "Sc 0.000 0.000 0.000; F -0.041 0.736 1.765"}}], "notes_on_the_results": {"doubts": ["In ωB97M-V, ScF is a mixture of spins (⟨S²⟩ is 0.35, against 0.00 for a pure singlet), and no energy is corrected for that.", "In r²SCAN-D4, Sc⁺ slid away from the electronic state that it started in.", "The lowest state of ScF⁺ at the neutral's structure differs from the neutral's by more than one electron's orbital, so a spectrum's first strong band may be another's.", "In ωB97M-V, ScF at the anion's structure is a mixture of spins (⟨S²⟩ is 0.44, against 0.00 for a pure singlet), and no energy is corrected for that."]}, "run_times": ["ωB97X-D3(BJ) relaxations of a neutral species, with its vibrations, and its single points in four functionals and with spin–orbit coupling, and its ions at that structure, its Hartree–Fock orbitals and its dipole in small fields, in PySCF, 3 runs (1 to 2 atoms): 14 to 189 s each on 4 vCPUs (AMD EPYC).", "CCSD(T) in a quadruple-zeta basis, in PySCF, 8 runs (1 to 2 atoms): 7 to 98 s each on 4 vCPUs (AMD EPYC).", "ωB97X-D3(BJ) relaxations of a cation, with its vibrations, and its single points in four functionals and with spin–orbit coupling, in PySCF, 3 runs (1 to 2 atoms): 10 to 67 s each on 4 vCPUs (AMD EPYC).", "ωB97X-D3(BJ) relaxations of an anion, with its vibrations, and its single points in four functionals and with spin–orbit coupling, in PySCF, 2 runs (1 to 2 atoms): 13 to 123 s each on 4 vCPUs (AMD EPYC).", "ωB97X-D3(BJ) relaxations of an anion, in PySCF (1 atoms): 58 s on 4 vCPUs (Intel Xeon).", "a repeat of two charges' ωB97M-V single points, for the orbital between them, in PySCF, 3 runs (2 atoms): 16 to 28 s each on 4 vCPUs (AMD EPYC, Intel Xeon)."]}